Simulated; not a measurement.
{"formula": "Na6HgCl8", "space_group": "Fm-3m", "property": "electric field gradients and quadrupole couplings", "method": {"name": "r²SCAN", "program": "dft", "known_error": "In our tests on 74 crystals, 83 quadrupole couplings of various elements lay typically 10% from the measured ones, and within 25% four times in five, though small ones can be far off."}, "notes": ["The gradients are for atoms at rest. Vzz is the tensor's principal value of largest size. A coupling is the size of eQVzz/h, for the isotope's tabulated quadrupole moment Q (Stone, IAEA, INDC(NDS)-0833, 2021). A site's number counts its element's sites in the structure's order.", "Spin–orbit coupling is left out, which can move the gradients at and beside Hg. In our tests it moved some heavy elements' by next to nothing, and Bi's in Bi₂Se₃ by over half.", "The remaining notes are on the crystal's structure and ground state.", "The gap of a halide in r²SCAN is typically 25 to 35% too narrow, by our tests."], "values": {"sites": {"Na": {"Vzz_1e21_V_per_m2": 0.088, "asymmetry": 0.21, "isotope": "23Na", "quadrupole_coupling_size_MHz": 0.222, "highest_NQR_line_MHz": 0.112}, "Hg": {"Vzz_1e21_V_per_m2": 0.0}, "Cl1": {"Vzz_1e21_V_per_m2": 0.0}, "Cl2": {"Vzz_1e21_V_per_m2": 5.91, "asymmetry": 0.0, "Vzz_axis": "along ⟨100⟩ (towards a neighbouring Hg)", "isotope": "35Cl", "quadrupole_coupling_size_MHz": 11.7, "highest_NQR_line_MHz": 5.84}}}, "structure": {"cell": {"a": 11.231}, "sites": [["Na", "24d", 0, 0.25, 0.25], ["Hg", "4a", 0, 0, 0], ["Cl", "8c", 0.25, 0.25, 0.25], ["Cl", "24e", 0.24, 0, 0]], "relaxed_in": "r²SCAN", "starting_structure": "a calculated one, made by putting other elements into a structure from the Materials Project or the Crystallography Open Database and relaxing it with the learned potential PET-OMat"}, "ground_state": {"method": "r²SCAN", "program": "dft", "energy_above_hull_meV_per_atom": 3, "magnetic_order": "none"}, "notes_on_the_results": {"notes": ["By Löwdin's projections, Cl2's p orbital along the axis of Vzz holds 1.85 electrons, and the two across it 1.93 each on average. These counts move charge from anions to cations, so they compare only between sites with like neighbours, and to about 0.03 electron. In our tests an imbalance of under 0.2 electron followed the gradient poorly."]}, "run_times": {"this_property": ["r²SCAN single point with electric field gradients (15 atoms, 5×5×5 k-mesh): 16 s on 4 vCPUs (Intel Xeon).", "r²SCAN single point (15 atoms, 5×5×5 k-mesh): 14 s on 4 vCPUs (Intel Xeon).", "Together these used 2.0 vCPU-minutes."]}}